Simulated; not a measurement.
{"formula": "ZnTe", "space_group": "P6_422", "property": "phonon spectrum", "method": {"name": "harmonic phonons by finite displacements in r²SCAN+rVV10", "program": "The DFT code for the forces and phonopy 4.13 for the interpolation, with our own scripts for the force constants and sums", "known_error": "In our tests of r²SCAN on insulators without moments, the highest optical frequency at Γ, without any longitudinal shift, was typically 1.3% from the measured one (91 crystals) and the entropy at 298 K 1.2% (62), with nine in ten within about 6 and 4%, but one soft polar mode was 30% too low."}, "notes": ["The force constants are from frozen waves at 4 distinct wavevectors, on a superlattice that is at least 8 Å across.", "The LO–TO splitting is from Born charges and ε∞ found by perturbation theory with r²SCAN.", "The optical frequencies at Γ are without the shift of the longitudinal modes.", "On a superlattice under 10 Å across the displacements may be off by 5% or more, since it has few of the long waves on which they rest.", "The sums over the modes are given whether or not the crystal survives to each temperature, and leave out anharmonicity and thermal expansion.", "An instability between the calculated wavevectors could be missed, as could a weak one to a uniform strain.", "The Debye temperature is that of a Debye spectrum with the same mean frequency, and can lie far from the usual one, which rests on the sound waves.", "The dispersion's lines are in the reciprocal axes of the conventional cell, and run from Γ up to the wave that doubles the primitive cell. A point with * is interpolated, which is least sure for the lowest branches, and can make a real mode imaginary. At ζ = 0 the longitudinal modes have their shift for that direction. On a superlattice under 10 Å across, a low mode with * can be off by half or more, as one was in our test of HfVGe.", "The values leave out spin–orbit coupling.", "The remaining notes are on the crystal's structure and ground state.", "Without spin–orbit coupling, a narrow gap in r²SCAN+rVV10 of a compound of Sb, Te, Hg or Tl can be too wide as well as too narrow.", "With spin–orbit coupling a gap in r²SCAN+rVV10 is usually too narrow, so it needn't be nearer the real one than the gap without."], "values": {"has_imaginary_modes": false, "highest_frequency_cm-1": 206, "optical_frequencies_at_gamma_cm-1": [51, 54, 57, 57, 103, 122, 122, 138, 138, 162, 178, 178, 187, 187, 198], "highest_longitudinal_frequency_at_gamma_cm-1": 206, "frequencies_at_zone_boundary_cm-1": {"A": [35, 35, 35, 45, 55, 55, 67, 67, 120, 120, 127, 148, 180, 183, 190, 190, 193, 193], "M": [48, 52, 63, 66, 70, 72, 85, 118, 120, 127, 138, 146, 164, 164, 181, 190, 193, 194], "L": [57, 60, 62, 63, 64, 64, 100, 100, 125, 126, 140, 140, 169, 173, 180, 184, 193, 194]}, "dispersion_cm-1": {"(ζ, 0, 0)": {"ζ = 0": [0, 0, 0, 51, 54, 57, 60, 103, 122, 122, 138, 141, 162, 178, 187, 187, 198, 206], "ζ = 1/8*": [12, 21, 41, 54, 59, 62, 63, 97, 122, 124, 137, 143, 163, 179, 182, 184, 198, 205], "ζ = 1/4*": [32, 36, 61, 64, 66, 69, 77, 89, 124, 128, 136, 146, 165, 171, 180, 185, 196, 202], "ζ = 3/8*": [46, 51, 60, 66, 69, 70, 87, 105, 122, 131, 139, 144, 163, 166, 179, 191, 192, 197], "ζ = 1/2": [48, 52, 63, 66, 70, 72, 85, 118, 120, 127, 138, 146, 164, 164, 181, 190, 193, 194]}, "(ζ, ζ, 0)": {"ζ = 0": [0, 0, 0, 51, 54, 57, 60, 103, 122, 122, 138, 141, 162, 178, 187, 187, 198, 206], "ζ = 1/6*": [37, 46, 61, 64, 65, 66, 86, 94, 123, 132, 134, 143, 165, 171, 177, 188, 195, 200], "ζ = 1/4*": [46, 57, 61, 62, 65, 73, 100, 113, 124, 131, 135, 138, 166, 173, 173, 190, 190, 196], "ζ = 1/3*": [34, 60, 60, 65, 65, 84, 105, 118, 118, 128, 138, 138, 172, 172, 172, 185, 185, 199], "ζ = 1/2": [48, 52, 63, 66, 70, 72, 85, 118, 120, 127, 138, 146, 164, 164, 181, 190, 193, 194]}, "(0, 0, ζ)": {"ζ = 0": [0, 0, 0, 51, 54, 57, 57, 103, 122, 122, 138, 138, 178, 178, 187, 187, 194, 198], "ζ = 1/8*": [8, 12, 17, 51, 53, 56, 58, 104, 110, 132, 135, 137, 179, 179, 185, 189, 194, 197], "ζ = 1/4*": [18, 21, 34, 48, 53, 53, 57, 97, 108, 131, 132, 140, 181, 182, 183, 191, 194, 196], "ζ = 3/8*": [27, 30, 43, 49, 51, 54, 56, 82, 113, 126, 128, 146, 180, 182, 186, 192, 193, 194], "ζ = 1/2": [35, 35, 35, 45, 55, 55, 67, 67, 120, 120, 127, 148, 180, 183, 190, 190, 193, 193]}}, "density_of_states": {"bin_width_cm-1": 20, "percent_of_modes": [0, 3, 14, 17, 6, 7, 14, 5, 16, 16, 1]}, "mean_frequency_cm-1": 120, "mean_frequency_by_element_cm-1": {"Zn": 127, "Te": 113}, "debye_temperature_of_the_mean_frequency_K": 230, "widest_gap_cm-1": 7, "branch_groups": [{"branches": 12, "range_cm-1": [0, 152], "kinetic_energy_percent": {"Te": 57, "Zn": 43}}, {"branches": 6, "range_cm-1": [159, 206], "kinetic_energy_percent": {"Zn": 65, "Te": 35}}], "zero_point_energy_meV_per_atom": 22.3, "vibrational_free_energy_meV_per_atom": {"50 K": 21, "100 K": 15, "200 K": -12, "298 K": -50, "600 K": -212, "1000 K": -486}, "vibrational_entropy_J_per_K_mol_atoms": {"50 K": 7.0, "100 K": 17.7, "200 K": 32.6, "298 K": 42.1, "600 K": 59.2, "1000 K": 71.9}, "isochoric_heat_capacity_J_per_K_mol_atoms": {"50 K": 11.3, "100 K": 19.2, "200 K": 23.2, "298 K": 24.1, "600 K": 24.7, "1000 K": 24.9}, "isochoric_specific_heat_at_298_K_J_per_g_K": 0.25, "mean_on_site_force_constant_N_per_m": {"Zn": 74, "Te": 115}, "rms_displacement_along_one_axis_at_298_K_Å": {"Zn": 0.137, "Te": 0.112}, "rms_displacement_along_one_axis_at_0_K_Å": {"Zn": 0.052, "Te": 0.039}, "rms_displacement_by_axis_at_298_K_Å": {"Zn": {"c": 0.142, "perpendicular to c": 0.134}, "Te": {"c": 0.125, "perpendicular to c": 0.105}}}, "measured": ["Measured on ZnTe (F-43m): Debye temperature 223 K.", "Measured on ZnTe (zincblende, F-43m): Debye temperature 223 K (from elastic constants, low-temperature limit).", "Measured on ZnTe (zinc blende, F-43m): Debye temperature 215 K (effective value from Lamb-Mössbauer factor, 67Zn Mössbauer recoil-free fraction).", "Measured on ZnTe (cubic, F-43m): heat capacity 25.5 J/(K·mol of atoms) (300 K).", "Measured on ZnTe (cubic, F-43m): heat capacity 51 J/(mol K) (300 K).", "Measured on ZnTe (F-43m): heat capacity 49.79 J/(mol K) (298 K).", "Measured on ZnTe (zinc blende, F-43m): highest zone-centre phonon 177 cm⁻¹ (single crystal, 300 K, off-resonance Raman).", "Measured on ZnTe (zincblende, F-43m): standard entropy 77.8 J/(mol K) (298 K).", "Measured on ZnTe (F-43m): standard entropy 82.12 J/(mol K) (298 K, from fit to measured heat capacities, calorimetry).", "Measured on ZnTe (F-43m): standard entropy 78.2 J/(mol K) (298 K).", "Measured on ZnTe (ZnS structure, F-43m): zone-centre LO phonon 206 cm⁻¹ (infrared reflectivity oscillator fit).", "Measured on ZnTe (phase not stated): zone-centre LO phonon 210 cm⁻¹ (77 K).", "Measured on ZnTe (cubic, F-43m): zone-centre LO phonon 207 cm⁻¹ (298 K, Raman scattering)."], "structure": {"cell": {"a": 4.272, "c": 9.674}, "sites": [["Zn", "3c", 0.5, 0, 0], ["Te", "3d", 0.5, 0, 0.5]], "relaxed_in": "r²SCAN+rVV10", "starting_structure": "a calculated one from the Materials Project"}, "ground_state": {"method": "r²SCAN+rVV10", "program": "dft", "energy_above_hull_meV_per_atom": 141, "magnetic_order": "none"}, "notes_on_the_results": {"notes": ["The zone's boundary is listed only where a wave doubles the cell. The softest mode there has 57% of its kinetic energy on Te and 43% on Zn, and moves the atoms mostly perpendicular to c. Zn moves furthest.", "The remaining notes are on the crystal's structure and ground state.", "The crystal's relaxation began in space group P3_121 with 6 atoms in the primitive cell, and ended within 0.03 Å of the higher symmetry of space group P6_422.", "The crystal lies 141 meV per atom above another structure of this formula, a measured one (COD 1540181) in space group F-43m."]}, "run_times": {"this_property": ["r²SCAN+rVV10 single point (6 atoms, 256 k-points): 15 s on 4 vCPUs (AMD EPYC).", "r²SCAN+rVV10 single point, 18 runs: from 11 s (6 atoms, 256 k-points) to 27 s (12 atoms, 128 k-points) on 16 vCPUs (AMD EPYC), summing to 5.8 min.", "r²SCAN DFPT permittivity and Born charges with their ground state (6 atoms, 243 k-points, further k-points of its own for the field's response): 34 s on 16 vCPUs (AMD EPYC).", "phonopy, phonon spectrum and thermal properties from given force constants (6 atoms): 3 s on 4 vCPUs (Intel Xeon).", "phonopy, phonon density of states from given force constants (6 atoms): 3 s on 4 vCPUs (Intel Xeon).", "phonopy, phonon dispersion from given force constants (6 atoms): 2 s on 4 vCPUs (Intel Xeon).", "Together these used 1.7 vCPU-hours."]}}